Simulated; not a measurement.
{"formula": "TeO2", "space_group": "P2_12_12_1", "property": "point defect", "of": {"defect": "N on O's site", "site": ["O", "4a", 0.2252, 0.3572, 0.5397]}, "method": {"name": "r²SCAN supercell at one k-point, searched from several starting structures in PBEsol, corrected for its size, and set against HSE06's band edges", "program": "VASP 6.6.1, with our DFT code for the band edges and the permittivity, and pydefect 0.10.1 for the correction", "known_error": "Twenty-four acceptors' levels were 0.26 eV from measured ones on average, and mostly too deep; formation energies were 0.5 eV off for Schottky and Frenkel pairs, nearly all in halides, and a like calculation of neutral oxygen vacancies was 0.8 eV off."}, "notes": ["The band edges are HSE06's, by our DFT code, 4.2 eV apart. Aligned by the mean electrostatic potential, HSE06's valence-band top lies 0.50 eV below r²SCAN's, and its conduction-band bottom 0.28 eV above r²SCAN's, whose gap is 3.46 eV with the supercell's settings. These values leave out spin–orbit coupling, which narrows the ground state's gap by 0.13 eV. Unless it is said below, a deep level stays put while those edges move, so its depth changes by that edge's shift.", "Only the nearest neighbours are listed, so longer bonds may be left out.", "The remaining notes are on the crystal's structure and ground state.", "The gap in r²SCAN is typically 20 to 30% too narrow, by our tests.", "With spin–orbit coupling a gap in r²SCAN is usually too narrow, so it needn't be nearer the real one than the gap without."], "caution": "Some of these results are doubtful; see the notes after them.", "values": {"stable_charges": null, "transition_levels": null, "formation_energy_with_fermi_level_at_valence_band_top_eV": null, "formation_energy_with_fermi_level_in_mid_gap_eV": null}, "structure": {"cell": {"a": 4.433, "b": 4.882, "c": 8.785}, "sites": [["Te", "4a", 0.1184, 0.0321, 0.3975], ["O", "4a", 0.1712, 0.2464, 0.2246], ["O", "4a", 0.2252, 0.3572, 0.5397]], "relaxed_in": "r²SCAN", "starting_structure": "a measured one from the Crystallography Open Database"}, "ground_state": {"method": "r²SCAN", "program": "our DFT code", "energy_above_hull_meV_per_atom": 0, "magnetic_order": "none"}, "notes_on_the_results": {"notes": ["Charges from +3 to −1 were calculated, in a supercell of 48 atoms whose images lie 9.8 Å apart. There, at one mean-value k-point, away from Γ, VASP relaxed 14 defect structures with PBEsol, and then, with r²SCAN, the best at each charge that the defect held. A relaxation stops, often at its first step in the second functional, once it is predicted to gain under 4 meV more in the first or 8 meV in the second, and that gain is counted. One that runs out of steps may have up to 50 meV left. The size correction (after Kumagai and Oba) uses a static permittivity of 11 to 22 by axis. Of two sites it is on the one that is lowest at a charge of −1, by 0.27 eV in PBEsol. Its other charges were started only there, and on another site its levels may differ.", "The defect's levels aren't settled, since at a charge of +3 the whole cell rearranged. Started from the same rearrangement, the perfect supercell gains nothing that matters in PBEsol, so the rearrangement is the defect's own, and reaches too far for this cell.", "The study goes on without counting those runs of the defect, so none of the numbers below is settled. That leaves no calculated state at a charge of +3, though one there may be stable. It may lie far lower, so any formation energy below may be far too high, and any charge beyond those that were calculated is a guess. As the Fermi level rises through the gap, the defect's charge goes from +2 to −1. (+2/−1) lies 1.31 eV above the valence-band top and 2.94 eV below the conduction-band bottom. It takes more than one electron at once (negative U), and there the charge +1 lies 0.48 eV higher and 0 lies 0.19 eV higher. A missing state could only deepen the acceptor level.", "At a charge of −1, it has 2 Te at 1.93 to 1.98 Å, where O had 2 Te at 1.91 to 2.07 Å. At a charge of +2, with one unpaired electron and 89% of the atoms' spin on one N and one O, it has 1 O at 1.30 Å and 1 Te at 2.10 Å, where O had 2 Te at 1.91 to 2.07 Å, and lies 1.5 Å off the site, and one Te atom has moved 1.0 Å away from the defect's site.", "Formation energy, not settled: 2.95 eV with the Fermi level in mid-gap (1.14 eV at the valence-band top and 0.82 eV at the conduction-band bottom), under the conditions of growth that favour the defect most, with chemical potentials, counted from the elements at 0 K, of −1.03 eV for N and −1.59 eV for O, in equilibrium with N₂ gas at 1000 K and 1 bar and elemental Te.", "At a charge of 0 the defect can capture an electron from the conduction-band bottom, which frees 3.13 eV. Its luminescence isn't settled, since its levels aren't, so these numbers are only for information. The atoms then move, by 3.3 amu^½ Å in mass-weighted distance, and give 0.86 eV to phonons, so the emission peaks at 2.27 eV. Of that relaxation, 0.35 eV is the correction for the cell's size, mostly for the ions' polarisation beyond it. The motion and its forces are only those within the cell. By the forces that set off that motion, the phonons' mean energy is 49 meV, and so the Huang–Rhys factor is 17. That makes the band 0.48 eV wide at half its height in the cold, and 0.56 eV at 300 K. The two states' parabolas cross 1.5 eV up, which is the classical barrier to capture without light. Any error in HSE06's gap passes into these energies. This capture is at the level (0/−1), 1.12 eV above the valence-band top and 3.13 eV below the conduction-band bottom. That isn't among the levels above, since the state at a charge of 0 misses being stable by 0.19 eV where it comes nearest. In that state, with one unpaired electron and 59% of the atoms' spin on one N, it has 2 Te at 1.99 to 2.05 Å, where O had 2 Te at 1.91 to 2.07 Å.", "At a charge of +3 at least one starting structure didn't settle, or rearranged the whole cell, and is left out.", "These further numbers aren't settled. A state at a charge of +3 isn't counted, since the whole cell rearranged. If it is counted, then by r²SCAN's own states, at +3, +2, +1, 0 and −1, (+3/+2) lies 0.86 eV above the valence-band top."]}, "run_times": {"this_property": ["Our DFT code, r²SCAN single point (12 atoms, 48 k-points): 8 s on 4 vCPUs (AMD EPYC).", "Our DFT code, HSE06 single point with band energies (12 atoms, 32 k-points, bands at 4 k-points): 43 s on 16 vCPUs (AMD EPYC).", "Our DFT code, r²SCAN single point with band energies (12 atoms, 108 k-points, bands at 4 k-points): 9 s on 4 vCPUs (AMD EPYC).", "Our DFT code, r²SCAN DFPT Γ-point phonons, permittivity and Born charges with their ground state (12 atoms, 48 k-points, further k-points of its own for the field's response): 21 s on 16 vCPUs (AMD EPYC).", "pydefect, finite-size charge corrections, 17 runs: 2 s each on 4 vCPUs, summing to 34 s.", "Its runs, timed or not, include those on the perfect crystal, and any on an element, but not those behind its hull of competing phases."]}}